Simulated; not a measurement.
{"formula": "Y4Mg3Au10", "space_group": "Cmce", "property": "relaxed structure and formation energy", "method": {"name": "r²SCAN", "program": "our DFT code", "known_error": "On alloys and other crystals with few anions or none in our tests, it missed measured formation enthalpies by 0.05 eV per atom and volumes by 1.5% on average. Its competing phases and elements may have used any of our builds. Put on one zero, their energies agreed within 0.13 meV per atom in nine of ten, but about one magnetic run in fifty ended in another state."}, "notes": ["A learned potential took the relaxation's first steps, and DFT finished it. No distortion of lower symmetry was looked for, except any that an order of spins or orbitals brings, so the crystal may be unstable against one.", "The values with spin–orbit coupling rest on a further run, with no atom moved. All the others leave it out. In our tests on six compounds, our DFT code and VASP differed by 0.01 eV per atom on average in the coupling's effect on the formation energy.", "The hull is built from a list of measured and predicted phases of these elements, in the same method. Most of those were relaxed by a learned potential and then loosely by DFT, which in a few left the potential's cell as it was.", "In our tests the cohesive energies of 22 transition metals missed by 0.4 eV per atom on average, and a compound carries its elements' errors in proportion.", "The states at the Fermi level are averaged over about 0.1 eV.", "A label such as Y1 counts that element's sites, in the structure's order.", "The formation energy is relative to hcp Y (ferromagnetic in r²SCAN, unlike the real metal; the moments lower that metal by about 40 meV per Y atom), hcp Mg and fcc Au.", "Our list of phases has no other structure of this formula, so none was compared."], "values": {"formation_energy_eV_per_atom": -0.835, "energy_above_hull_meV_per_atom": 0, "cohesive_energy_eV_per_atom": 4.12, "band_gap_eV": 0.0, "states_at_fermi_level_per_eV_per_atom": 0.43, "unenhanced_sommerfeld_coefficient_mJ_per_K2_per_mol_of_atoms": 1.02, "density_g_per_cm3": 11.62, "volume_Å3_per_atom": 20.16, "magnetic_order": "none", "formation_energy_with_spin_orbit_eV_per_atom": -0.854, "band_gap_with_spin_orbit_eV": 0.0, "states_at_fermi_level_with_spin_orbit_per_eV_per_atom": 0.43, "dimensions_of_bonding": 3, "is_polar": false, "nearest_neighbours_Å": {"Au–Au": 2.78, "Mg–Au": 2.81, "Y–Au": 2.88}, "neighbours": {"Y1": "10 Au at 3.02 to 3.05 Å and 2 Mg at 3.54 Å", "Y2": "11 Au at 2.88 to 3.46 Å and 2 Mg at 3.48 Å", "Mg1": "8 Au at 2.84 Å [distorted cube]", "Mg2": "8 Au at 2.81 to 3.08 Å and 4 Y (2 at 3.48 and 2 at 3.54 Å)", "Au1": "5 Au (1 at 2.78 and 4 at 2.88 Å) and 5 Y at 2.88 to 3.15 Å", "Au2 and Au3": "3 Mg at 2.81 to 3.08 Å, 4 Au at 2.88 to 3.10 Å and 4 Y (3 at 3.02 to 3.05 and 1 at 3.45 to 3.46 Å)"}, "shortest_distances_of_other_pairs_Å": {"Y–Y": 3.9}, "lowest_mixture_of_other_formulas": [{"formula": "YAu2", "space_group": "I4/mmm", "share_of_atoms": 0.529, "formation_energy_eV_per_atom": -0.919, "structure_is_from": "the Materials Project"}, {"formula": "MgAu", "space_group": "Pm-3m", "share_of_atoms": 0.235, "formation_energy_eV_per_atom": -0.61, "structure_is_from": "the Materials Project"}, {"formula": "YMgAu2", "space_group": "P6_3/mmc", "share_of_atoms": 0.235, "formation_energy_eV_per_atom": -0.819, "structure_is_from": "OQMD"}], "energy_above_that_mixture_meV_per_atom": -12}, "structure": {"cell": {"a": 13.684, "b": 9.994, "c": 10.025}, "sites": [["Y", "8d", 0.3028, 0, 0], ["Y", "8f", 0, 0.1971, 0.2998], ["Mg", "4a", 0, 0, 0], ["Mg", "8e", 0.25, 0.2394, 0.25], ["Au", "8f", 0, 0.0985, 0.5979], ["Au", "16g", 0.1418, 0.0175, 0.7943], ["Au", "16g", 0.1418, 0.2064, 0.0143]], "relaxed_in": "r²SCAN", "before_relaxation": {"source": "a calculated one from the Materials Cloud three-dimensional crystals database, as copied in the data set Massive Atomic Diversity", "space_group": "Cmce", "cell": {"a": 13.52, "b": 9.888, "c": 9.934}, "sites": [["Y", "8d", 0.3032, 0, 0], ["Y", "8f", 0, 0.1961, 0.3002], ["Mg", "4a", 0, 0, 0], ["Mg", "8e", 0.25, 0.2378, 0.25], ["Au", "8f", 0, 0.0989, 0.5983], ["Au", "16g", 0.142, 0.0191, 0.7939], ["Au", "16g", 0.1419, 0.2065, 0.0148]]}}, "notes_on_the_results": {"notes": ["The relaxed crystal is itself among the listed phases, one built by analogy with a form of La₄Mg₃Ag₁₀.", "No lower state came from starting with parallel or opposed spins."]}, "run_times": {"relaxation_and_ground_state": ["The learned potential PET-MAD, first guess at the structure, which DFT may not use (34 atoms): 14 s on 4 vCPUs (AMD EPYC).", "Our DFT code, r²SCAN single point, 13 runs: from 17 s (34 atoms, 16 k-points, spin-polarised) to 66 s (68 atoms, 36 k-points, spin-polarised, light settings) on 16 vCPUs (AMD EPYC), summing to 7.4 min.", "Our DFT code, r²SCAN relaxation (34 atoms, 60 k-points, 4 steps): 39 s on 16 vCPUs (AMD EPYC).", "Our DFT code, r²SCAN single point with band energies (34 atoms, 60 k-points, bands at 76 k-points): 55 s on 16 vCPUs (AMD EPYC).", "Our DFT code, r²SCAN single point with density of states (34 atoms, 32 k-points, 256-point k-mesh for the density of states): 32 s on 16 vCPUs (AMD EPYC).", "Our DFT code, r²SCAN+SOC single point with density of states (34 atoms, 32 k-points, 256-point k-mesh for the density of states): 2.1 min on 16 vCPUs (AMD EPYC).", "Together these used 3.1 vCPU-hours."]}}